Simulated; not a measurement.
{"material": "NbIr on AlN(000-1)", "family": "contacts to nitride semiconductors", "design": {"semiconductor": "AlN", "face": "(000-1)", "contact": "NbIr"}, "name": "NbIr on AlN(000-1)", "semiconductor": "AlN", "semiconductor_face": "(000-1)", "contact": "NbIr", "contact_structure": "relaxed from COD 2310164", "contact_space_group": "P4/mmm", "spin": "none, so any magnetic order is left out", "terminating_element": null, "segregated_element": null, "method": "Periodic cells of alternating semiconductor and contact, each with two interfaces and its own orientation of the contact, which takes the strain. The learned potential PET-MAD chose each cell's endings and arrangement. Our DFT code then relaxed all but the semiconductor's middle in r²SCAN (PAW, 480 eV). A barrier joins r²SCAN's Fermi level to the bulk's HSE06 band edges through the electrostatic potential in that middle, with spin–orbit coupling in the valence edge. It is the named face's, and the interface energy is the mean of that face's and the opposite one's. The interface energy is against the bulk semiconductor and the strained contact, whose strain energy is the learned potential's, at the chemical potentials given, which are in the middle of any range that is left free, and against the pure element for any added atoms. That with no reservoir has each cell at the potentials that favour it least, of those that the two crystals allow. A relaxation has settled once its forces are under 0.12 eV/Å and the next step promises under 0.03 eV, or once they are under 0.35 eV/Å and two steps have gained under 0.03 eV.", "check_against_measurements": {"summary": "This method failed its comparison with measurements on such contacts. Against published electron barriers of 13 contacts on GaN and AlN, it was 1.16 eV off (root mean square), though studies of n-type and p-type layers differ by more than that among themselves. Within one study, the difference between two contacts was 1.00 eV off, which is worse than the 0.42 eV of predicting none. AlGaN₂, BN, most compounds and interface energies are unchecked. That comparison came before the search was made to favour stoichiometric faces, and a rerun of most of its cases was still worse than predicting none. The calculated gaps of GaN and AlN are 3.15 and 5.61 eV, against a measured 3.43 (Liu et al., MRS Proceedings) and 6.02 (Physical Review B 82, 075208, 2010). So these values are this method's, and aren't known to be a real contact's.", "properties": {}}, "notes": ["on this polar face the barrier is rough, as the potential's slope in the semiconductor's middle is followed in a straight line to the face", "every interface is clean and at 0 K; the search lets the outer 3 to 4 Å of each crystal mix, which for a reactive metal can take up most or all of the contact, as that may be only 11 Å thick", "the search is short and can miss the lowest arrangement, and the barriers have no image lowering or band bending", "the k-mesh is shifted to leave out the zone's centre, so states at a band's very edge aren't sampled; a negative barrier means that the Fermi level lies in the band, and its size is rough", "VASP supplied the band edges' small steps from the k-mesh to the true extrema, and the spin–orbit shift", "in choosing the cells, any more or less N than a stoichiometric face has was priced at whichever end of the semiconductor's range of chemical potentials favours it least", "the search could add or remove outer atoms, so the element that meets the contact needn't be the one that usually ends this face"], "caution": "Some of these results are doubtful; see the notes after them.", "electron_barrier_eV": 1.77, "hole_barrier_eV": 3.84, "hse06_band_gap_eV": 5.61, "interface_energy_J_per_m2": 2.05, "interface_energy_with_no_reservoir_J_per_m2": 2.21, "values_are": "means over the cells", "cells_without_a_result": 0, "barrier_standard_error_eV": 0.58, "barrier_standard_error_is": "from these cells' scatter", "chemical_potentials_against_the_elements_eV": {"Al": -1.63, "N": -1.63, "Nb": -0.59, "Ir": -0.59}, "cells": [{"contact_face": "(101)", "contact_strains_percent": [-3.2, -6.0], "area_angstrom2": 25.1, "formula": "Al27Ir13N27Nb11", "electron_barrier_eV": 2.68, "hole_barrier_eV": 2.93, "interface_energy_J_per_m2": 1.7, "rough_electron_barrier_at_the_opposite_face_eV": 2.93, "k_mesh": [6, 6, 1], "largest_force_eV_per_angstrom": 0.091, "relaxation_settled": true, "thickest_mixed_layer_angstrom": 0.0, "contact_atoms": 24, "contact_atoms_over_3.6_angstrom_from_the_semiconductors": 16, "structure_from_the_learned_potential": {"lattice_angstrom": [[4.659, 2.69, 0.0], [-4.659, 2.69, 0.0], [-3.753, -0.51, 37.563]], "species": ["Nb", "Ir", "Nb", "Ir", "Ir", "Ir", "Ir", "Nb", "Al", "Al", "Al", "N", "N", "N", "Al", "Al", "Al", "N", "N", "N", "Al", "Al", "Al", "N", "N", "N", "Al", "Al", "Al", "N", "N", "N", "Al", "Al", "Al", "N", "N", "N", "Al", "Al", "Al", "N", "N", "N", "Al", "Al", "Al", "N", "N", "N", "Al", "Al", "Al", "N", "N", "N", "Al", "Al", "Al", "N", "N", "N", "Nb", "Nb", "Ir", "Ir", "Ir", "Ir", "Nb", "Nb", "Nb", "Nb", "Ir", "Ir", "Nb", "Nb", "Ir", "Ir"], "cartesian_positions_angstrom": [[-0.915, 1.434, -15.429], [3.72, 1.421, -14.832], [1.392, 0.052, -15.418], [1.416, 2.753, -14.807], [2.558, 2.09, -12.473], [-2.099, 2.082, -12.96], [0.239, 0.756, -12.959], [0.215, 3.455, -12.539], [1.654, 2.629, -10.179], [-1.643, 2.703, -10.343], [-0.054, 0.069, -10.342], [0.02, 3.573, -9.841], [3.12, 3.636, -9.602], [-3.143, 3.547, -9.599], [-0.001, 3.587, -7.799], [3.118, 3.602, -7.722], [1.545, 0.879, -7.721], [-0.005, 5.355, -7.168], [-1.535, 2.705, -7.168], [1.543, 2.696, -7.195], [-1.546, 2.695, -5.262], [-0.001, -0.011, -5.262], [1.548, 2.694, -5.274], [1.551, 0.898, -4.692], [-1.554, 0.896, -4.692], [0.002, 3.583, -4.675], [1.553, 0.897, -2.781], [-1.553, 0.897, -2.781], [0.0, 3.586, -2.781], [-1.553, 2.69, -2.193], [0.0, 0.0, -2.193], [1.553, 2.69, -2.193], [-1.553, 2.69, -0.294], [0.0, 0.0, -0.294], [1.553, 2.69, -0.294], [1.553, 0.897, 0.294], [-1.553, 0.897, 0.294], [0.0, 3.586, 0.294], [1.553, 0.897, 2.193], [-1.553, 0.897, 2.193], [0.0, 3.586, 2.193], [-1.553, 2.69, 2.781], [0.0, 0.0, 2.781], [1.553, 2.69, 2.781], [-1.551, 2.69, 4.668], [0.002, 0.0, 4.668], [1.553, 2.691, 4.681], [1.555, 0.89, 5.28], [-1.547, 0.898, 5.28], [-0.008, 3.591, 5.284], [-1.538, 0.901, 7.164], [-3.101, 3.572, 7.164], [-0.019, 3.598, 7.172], [1.545, 2.695, 7.716], [-1.555, 2.677, 7.813], [0.01, 0.009, 7.813], [1.54, 2.697, 9.553], [-1.568, 2.624, 9.72], [0.049, 0.047, 9.72], [-0.016, 3.595, 10.263], [1.606, 0.971, 10.29], [3.067, 3.502, 10.289], [2.918, 1.899, 12.001], [0.577, 3.258, 12.276], [-1.68, 1.814, 12.848], [0.694, 0.55, 12.848], [-0.547, 3.894, 14.538], [1.819, 2.529, 14.618], [-2.784, 2.487, 15.191], [-0.447, 1.155, 15.192], [-0.043, 3.603, 17.136], [2.283, 2.259, 17.179], [-2.313, 2.233, 17.794], [0.011, 0.877, 17.791], [-1.172, 1.557, 20.215], [-3.493, 2.917, 20.226], [1.153, 2.915, 19.625], [-1.169, 4.257, 19.628]]}, "structure_relaxed_in_r2scan": {"lattice_angstrom": [[4.659, 2.69, 0.0], [-4.659, 2.69, 0.0], [-3.323, -0.764, 37.563]], "species": ["Nb", "Ir", "Nb", "Ir", "Ir", "Ir", "Ir", "Nb", "Al", "Al", "Al", "N", "N", "N", "Al", "Al", "Al", "N", "N", "N", "Al", "Al", "Al", "N", "N", "N", "Al", "Al", "Al", "N", "N", "N", "Al", "Al", "Al", "N", "N", "N", "Al", "Al", "Al", "N", "N", "N", "Al", "Al", "Al", "N", "N", "N", "Al", "Al", "Al", "N", "N", "N", "Al", "Al", "Al", "N", "N", "N", "Nb", "Nb", "Ir", "Ir", "Ir", "Ir", "Nb", "Nb", "Nb", "Nb", "Ir", "Ir", "Nb", "Nb", "Ir", "Ir"], "cartesian_positions_angstrom": [[-0.804, 1.413, -15.442], [3.72, 1.433, -14.808], [1.482, -0.013, -15.44], [1.44, 2.754, -14.776], [2.564, 2.11, -12.444], [-2.083, 2.107, -12.951], [0.237, 0.748, -12.957], [0.239, 3.442, -12.519], [1.673, 2.621, -10.182], [-1.655, 2.697, -10.348], [-0.056, 0.087, -10.352], [0.022, 3.575, -9.85], [3.124, 3.647, -9.587], [-3.148, 3.542, -9.588], [-0.003, 3.59, -7.826], [3.118, 3.605, -7.726], [1.544, 0.879, -7.727], [-0.007, 5.356, -7.161], [-1.534, 2.71, -7.162], [1.539, 2.699, -7.19], [-1.545, 2.699, -5.266], [-0.002, -0.012, -5.266], [1.544, 2.697, -5.279], [1.551, 0.901, -4.688], [-1.555, 0.898, -4.688], [0.001, 3.586, -4.667], [1.553, 0.897, -2.781], [-1.553, 0.897, -2.781], [0.0, 3.586, -2.781], [-1.553, 2.69, -2.193], [0.0, 0.0, -2.193], [1.553, 2.69, -2.193], [-1.553, 2.69, -0.294], [0.0, 0.0, -0.294], [1.553, 2.69, -0.294], [1.553, 0.897, 0.294], [-1.553, 0.897, 0.294], [0.0, 3.586, 0.294], [1.553, 0.897, 2.193], [-1.553, 0.897, 2.193], [0.0, 3.586, 2.193], [-1.553, 2.69, 2.781], [0.0, 0.0, 2.781], [1.553, 2.69, 2.781], [-1.555, 2.689, 4.676], [-0.0, 0.002, 4.676], [1.553, 2.69, 4.689], [1.554, 0.891, 5.272], [-1.548, 0.898, 5.272], [-0.008, 3.591, 5.266], [-1.541, 0.9, 7.173], [-3.103, 3.574, 7.172], [-0.021, 3.598, 7.162], [1.538, 2.698, 7.697], [-1.551, 2.681, 7.788], [0.008, 0.002, 7.787], [1.515, 2.712, 9.552], [-1.579, 2.635, 9.713], [0.035, 0.047, 9.713], [-0.024, 3.598, 10.264], [1.597, 0.977, 10.238], [3.06, 3.506, 10.237], [2.765, 1.991, 11.992], [0.426, 3.355, 12.334], [-1.872, 1.899, 12.941], [0.528, 0.686, 12.938], [-0.734, 4.019, 14.606], [1.637, 2.655, 14.678], [-2.933, 2.587, 15.289], [-0.592, 1.266, 15.287], [0.054, 3.552, 17.13], [2.394, 2.223, 17.176], [-2.189, 2.175, 17.824], [0.14, 0.818, 17.827], [-1.128, 1.544, 20.246], [-3.439, 2.897, 20.289], [1.296, 2.832, 19.613], [-1.019, 4.189, 19.614]]}}, {"contact_face": "(100)", "contact_strains_percent": [-6.0, -6.4], "area_angstrom2": 58.5, "formula": "Al63Ir30N63Nb30", "electron_barrier_eV": 1.95, "hole_barrier_eV": 3.66, "interface_energy_J_per_m2": 1.71, "rough_electron_barrier_at_the_opposite_face_eV": 2.99, "k_mesh": [6, 4, 1], "largest_force_eV_per_angstrom": 0.101, "relaxation_settled": true, "thickest_mixed_layer_angstrom": 0.0, "contact_atoms": 60, "contact_atoms_over_3.6_angstrom_from_the_semiconductors": 45, "structure_from_the_learned_potential": {"lattice_angstrom": [[4.659, 2.69, 0.0], [-7.765, 8.069, 0.0], [1.952, -0.538, 39.002]], "species": ["Ir", "Ir", "Ir", "Ir", "Ir", "Ir", "Nb", "Nb", "Nb", "Nb", "Nb", "Nb", "Ir", "Ir", "Ir", "Ir", "Ir", "Ir", "Al", "Al", "Al", "Al", "Al", "Al", "Al", "N", "N", "N", "N", "N", "N", "N", "Al", "Al", "Al", "Al", "Al", "Al", "Al", "N", "N", "N", "N", "N", "N", "N", "Al", "Al", "Al", "Al", "Al", "Al", "Al", "N", "N", "N", "N", "N", "N", "N", "Al", "Al", "Al", "Al", "Al", "Al", "Al", "N", "N", "N", "N", "N", "N", "N", "Al", "Al", "Al", "Al", "Al", "Al", "Al", "N", "N", "N", "N", "N", "N", "N", "Al", "Al", "Al", "Al", "Al", "Al", "Al", "N", "N", "N", "N", "N", "N", "N", "Al", "Al", "Al", "Al", "Al", "Al", "Al", "N", "N", "N", "N", "N", "N", "N", "Al", "Al", "Al", "Al", "Al", "Al", "Al", "N", "N", "N", "N", "N", "N", "N", "Al", "Al", "Al", "Al", "Al", "Al", "Al", "N", "N", "N", "N", "N", "N", "N", "Nb", "Nb", "Nb", "Nb", "Nb", "Nb", "Ir", "Ir", "Ir", "Ir", "Ir", "Ir", "Nb", "Nb", "Nb", "Nb", "Nb", "Nb", "Ir", "Ir", "Ir", "Ir", "Ir", "Ir", "Nb", "Nb", "Nb", "Nb", "Nb", "Nb", "Ir", "Ir", "Ir", "Ir", "Ir", "Ir", "Nb", "Nb", "Nb", "Nb", "Nb", "Nb"], "cartesian_positions_angstrom": [[0.788, 6.981, -15.774], [-1.541, 5.636, -15.746], [2.801, 3.492, -15.505], [-3.062, 8.274, -15.171], [0.463, 2.154, -15.546], [-5.378, 6.904, -15.271], [0.622, 4.582, -14.17], [-0.919, 7.279, -13.607], [-5.276, 9.381, -13.771], [-2.922, 10.705, -13.749], [-3.295, 5.974, -13.602], [-1.735, 3.266, -14.196], [-5.477, 7.052, -12.418], [2.628, 3.761, -12.568], [-3.118, 8.392, -12.322], [0.32, 2.324, -12.587], [1.235, 6.303, -12.1], [-1.166, 5.034, -12.279], [-1.484, 2.683, -10.387], [-3.074, 5.395, -10.266], [-4.684, 8.052, -10.22], [0.029, 0.061, -10.475], [-1.508, 8.088, -10.288], [1.513, 2.701, -10.331], [-0.007, 5.367, -10.056], [-3.108, 9.006, -9.758], [-6.222, 8.976, -9.696], [-1.568, 6.322, -9.614], [-0.002, 3.574, -9.596], [-4.626, 6.252, -9.633], [3.116, 3.567, -9.739], [-3.058, 3.577, -9.638], [-3.11, 8.983, -7.78], [-6.224, 8.972, -7.778], [-1.568, 6.292, -7.702], [-0.001, 3.564, -7.708], [3.105, 3.58, -7.797], [-4.656, 6.271, -7.723], [-3.084, 3.583, -7.714], [-0.0, 5.384, -7.182], [-1.568, 8.088, -7.175], [1.566, 2.684, -7.178], [-0.004, 0.002, -7.2], [-4.657, 8.078, -7.206], [-3.108, 5.374, -7.154], [-1.554, 2.668, -7.161], [-4.66, 8.077, -5.278], [-3.107, 5.378, -5.246], [-1.561, 8.079, -5.259], [-1.551, 2.677, -5.255], [0.002, 5.379, -5.26], [-0.002, 0.002, -5.278], [1.562, 2.686, -5.269], [1.551, 0.893, -4.692], [-4.662, 6.281, -4.691], [-3.112, 8.97, -4.688], [-3.105, 3.583, -4.684], [-1.551, 6.281, -4.688], [3.108, 3.58, -4.68], [0.002, 3.584, -4.691], [1.553, 0.897, -2.781], [-4.659, 6.276, -2.781], [-3.106, 8.966, -2.781], [-3.106, 3.586, -2.781], [-1.553, 6.276, -2.781], [3.106, 3.586, -2.781], [0.0, 3.586, -2.781], [-4.659, 8.069, -2.193], [-3.106, 5.38, -2.193], [-1.553, 8.069, -2.193], [-1.553, 2.69, -2.193], [0.0, 5.38, -2.193], [0.0, 0.0, -2.193], [1.553, 2.69, -2.193], [-4.659, 8.069, -0.294], [-3.106, 5.38, -0.294], [-1.553, 8.069, -0.294], [-1.553, 2.69, -0.294], [0.0, 5.38, -0.294], [0.0, 0.0, -0.294], [1.553, 2.69, -0.294], [1.553, 0.897, 0.294], [-4.659, 6.276, 0.294], [-3.106, 8.966, 0.294], [-3.106, 3.586, 0.294], [-1.553, 6.276, 0.294], [3.106, 3.586, 0.294], [0.0, 3.586, 0.294], [1.553, 0.897, 2.193], [-4.659, 6.276, 2.193], [-3.106, 8.966, 2.193], [-3.106, 3.586, 2.193], [-1.553, 6.276, 2.193], [3.106, 3.586, 2.193], [0.0, 3.586, 2.193], [-4.659, 8.069, 2.781], [-3.106, 5.38, 2.781], [-1.553, 8.069, 2.781], [-1.553, 2.69, 2.781], [0.0, 5.38, 2.781], [0.0, 0.0, 2.781], [1.553, 2.69, 2.781], [-4.66, 8.075, 4.67], [-3.102, 5.381, 4.67], [-1.554, 8.074, 4.665], [-1.549, 2.685, 4.674], [0.004, 5.375, 4.667], [-0.001, 0.001, 4.675], [1.555, 2.686, 4.678], [1.55, 0.891, 5.301], [-4.663, 6.283, 5.267], [-3.108, 8.97, 5.292], [-3.104, 3.582, 5.268], [-1.544, 6.283, 5.269], [3.106, 3.581, 5.301], [0.004, 3.58, 5.288], [-4.665, 6.29, 7.138], [-3.109, 3.579, 7.143], [-1.531, 6.29, 7.144], [-6.218, 8.953, 7.191], [3.102, 3.579, 7.193], [-3.111, 8.979, 7.177], [0.003, 3.572, 7.173], [-3.1, 5.396, 7.696], [-4.65, 8.063, 7.806], [-1.563, 2.693, 7.785], [-1.552, 8.089, 7.783], [0.005, 5.365, 7.77], [1.555, 2.666, 7.818], [4.65, 2.69, 7.845], [-3.068, 5.396, 9.529], [-4.622, 8.039, 9.681], [-1.603, 2.746, 9.658], [1.57, 2.621, 9.699], [4.635, 2.711, 9.748], [0.035, 5.365, 9.659], [-1.554, 8.104, 9.661], [-1.532, 6.289, 10.182], [0.008, 3.55, 10.28], [-3.106, 8.969, 10.366], [-6.185, 8.881, 10.367], [3.054, 3.635, 10.315], [-3.152, 3.668, 10.244], [-4.626, 6.233, 10.316], [-4.14, 4.906, 12.022], [-5.842, 7.943, 12.359], [2.51, 4.173, 12.311], [0.047, 3.054, 12.334], [-3.365, 9.01, 12.522], [-1.802, 6.202, 12.25], [-1.307, 8.073, 14.027], [0.261, 5.366, 13.595], [-0.135, 0.682, 13.833], [2.197, 2.035, 13.853], [-3.665, 6.697, 14.039], [-2.098, 3.999, 13.61], [-3.865, 4.4, 15.739], [-5.797, 7.79, 15.424], [2.345, 4.474, 15.322], [0.029, 3.106, 15.329], [-3.472, 9.138, 15.493], [-1.539, 5.756, 15.702], [-0.209, 0.817, 16.807], [-1.737, 3.455, 17.38], [-3.709, 6.843, 17.034], [2.117, 2.162, 16.811], [0.593, 4.797, 17.383], [-1.372, 8.189, 17.033], [0.376, 2.481, 18.938], [-1.603, 5.904, 18.678], [-3.555, 9.277, 18.458], [2.707, 3.824, 18.931], [-3.931, 4.556, 18.692], [-5.887, 7.934, 18.451], [0.15, 0.178, 20.584], [-1.827, 3.598, 20.289], [-3.784, 6.99, 19.999], [2.481, 1.522, 20.558], [0.506, 4.936, 20.294], [-1.453, 8.333, 19.995], [0.273, 2.641, 21.885], [-1.679, 6.031, 21.68], [-3.174, 8.621, 22.125], [2.603, 3.986, 21.896], [-4.015, 4.687, 21.68], [-5.506, 7.278, 22.122]]}, "structure_relaxed_in_r2scan": {"lattice_angstrom": [[4.659, 2.69, 0.0], [-7.765, 8.069, 0.0], [2.031, -0.651, 39.002]], "species": ["Ir", "Ir", "Ir", "Ir", "Ir", "Ir", "Nb", "Nb", "Nb", "Nb", "Nb", "Nb", "Ir", "Ir", "Ir", "Ir", "Ir", "Ir", "Al", "Al", "Al", "Al", "Al", "Al", "Al", "N", "N", "N", "N", "N", "N", "N", "Al", "Al", "Al", "Al", "Al", "Al", "Al", "N", "N", "N", "N", "N", "N", "N", "Al", "Al", "Al", "Al", "Al", "Al", "Al", "N", "N", "N", "N", "N", "N", "N", "Al", "Al", "Al", "Al", "Al", "Al", "Al", "N", "N", "N", "N", "N", "N", "N", "Al", "Al", "Al", "Al", "Al", "Al", "Al", "N", "N", "N", "N", "N", "N", "N", "Al", "Al", "Al", "Al", "Al", "Al", "Al", "N", "N", "N", "N", "N", "N", "N", "Al", "Al", "Al", "Al", "Al", "Al", "Al", "N", "N", "N", "N", "N", "N", "N", "Al", "Al", "Al", "Al", "Al", "Al", "Al", "N", "N", "N", "N", "N", "N", "N", "Al", "Al", "Al", "Al", "Al", "Al", "Al", "N", "N", "N", "N", "N", "N", "N", "Nb", "Nb", "Nb", "Nb", "Nb", "Nb", "Ir", "Ir", "Ir", "Ir", "Ir", "Ir", "Nb", "Nb", "Nb", "Nb", "Nb", "Nb", "Ir", "Ir", "Ir", "Ir", "Ir", "Ir", "Nb", "Nb", "Nb", "Nb", "Nb", "Nb", "Ir", "Ir", "Ir", "Ir", "Ir", "Ir", "Nb", "Nb", "Nb", "Nb", "Nb", "Nb"], "cartesian_positions_angstrom": [[0.742, 7.081, -15.852], [-1.589, 5.742, -15.817], [2.817, 3.496, -15.496], [-3.078, 8.315, -15.237], [0.441, 2.2, -15.609], [-5.378, 6.921, -15.332], [0.586, 4.562, -14.185], [-0.886, 7.27, -13.678], [-5.317, 9.465, -13.726], [-2.903, 10.672, -13.806], [-3.305, 6.031, -13.627], [-1.85, 3.384, -14.434], [-5.507, 7.063, -12.488], [2.608, 3.886, -12.674], [-3.094, 8.351, -12.407], [0.268, 2.342, -12.671], [1.203, 6.343, -12.208], [-1.194, 5.005, -12.357], [-1.489, 2.676, -10.373], [-3.083, 5.394, -10.27], [-4.678, 8.044, -10.267], [0.041, 0.049, -10.404], [-1.524, 8.11, -10.296], [1.509, 2.7, -10.388], [-0.019, 5.367, -10.129], [-3.116, 9.005, -9.718], [-6.202, 8.985, -9.684], [-1.567, 6.327, -9.629], [0.005, 3.581, -9.608], [-4.627, 6.254, -9.623], [3.114, 3.563, -9.731], [-3.069, 3.572, -9.661], [-3.113, 8.982, -7.787], [-6.214, 8.975, -7.791], [-1.564, 6.292, -7.733], [0.002, 3.569, -7.738], [3.103, 3.576, -7.814], [-4.656, 6.273, -7.739], [-3.09, 3.58, -7.748], [-0.001, 5.385, -7.172], [-1.567, 8.085, -7.165], [1.564, 2.688, -7.168], [-0.001, 0.007, -7.189], [-4.657, 8.076, -7.182], [-3.103, 5.371, -7.154], [-1.554, 2.671, -7.167], [-4.66, 8.076, -5.279], [-3.106, 5.376, -5.26], [-1.56, 8.078, -5.267], [-1.552, 2.679, -5.271], [0.001, 5.38, -5.269], [-0.001, 0.003, -5.285], [1.56, 2.688, -5.275], [1.551, 0.895, -4.68], [-4.66, 6.279, -4.681], [-3.11, 8.971, -4.678], [-3.104, 3.583, -4.676], [-1.553, 6.28, -4.679], [3.108, 3.583, -4.674], [0.0, 3.585, -4.682], [1.553, 0.897, -2.781], [-4.659, 6.276, -2.781], [-3.106, 8.966, -2.781], [-3.106, 3.586, -2.781], [-1.553, 6.276, -2.781], [3.106, 3.586, -2.781], [0.0, 3.586, -2.781], [-4.659, 8.069, -2.193], [-3.106, 5.38, -2.193], [-1.553, 8.069, -2.193], [-1.553, 2.69, -2.193], [0.0, 5.38, -2.193], [0.0, 0.0, -2.193], [1.553, 2.69, -2.193], [-4.659, 8.069, -0.294], [-3.106, 5.38, -0.294], [-1.553, 8.069, -0.294], [-1.553, 2.69, -0.294], [0.0, 5.38, -0.294], [0.0, 0.0, -0.294], [1.553, 2.69, -0.294], [1.553, 0.897, 0.294], [-4.659, 6.276, 0.294], [-3.106, 8.966, 0.294], [-3.106, 3.586, 0.294], [-1.553, 6.276, 0.294], [3.106, 3.586, 0.294], [0.0, 3.586, 0.294], [1.553, 0.897, 2.193], [-4.659, 6.276, 2.193], [-3.106, 8.966, 2.193], [-3.106, 3.586, 2.193], [-1.553, 6.276, 2.193], [3.106, 3.586, 2.193], [0.0, 3.586, 2.193], [-4.659, 8.069, 2.781], [-3.106, 5.38, 2.781], [-1.553, 8.069, 2.781], [-1.553, 2.69, 2.781], [0.0, 5.38, 2.781], [0.0, 0.0, 2.781], [1.553, 2.69, 2.781], [-4.664, 8.079, 4.674], [-3.105, 5.384, 4.676], [-1.558, 8.078, 4.668], [-1.552, 2.686, 4.679], [0.002, 5.377, 4.672], [-0.005, 0.005, 4.68], [1.552, 2.687, 4.683], [1.546, 0.894, 5.294], [-4.666, 6.287, 5.254], [-3.112, 8.975, 5.28], [-3.106, 3.585, 5.26], [-1.546, 6.287, 5.257], [3.102, 3.583, 5.295], [0.002, 3.581, 5.279], [-4.67, 6.296, 7.136], [-3.113, 3.584, 7.149], [-1.536, 6.297, 7.144], [-6.223, 8.957, 7.198], [3.097, 3.584, 7.201], [-3.113, 8.986, 7.176], [0.0, 3.576, 7.178], [-3.107, 5.404, 7.666], [-4.651, 8.07, 7.779], [-1.567, 2.698, 7.765], [-1.556, 8.096, 7.757], [-0.002, 5.37, 7.748], [1.55, 2.67, 7.805], [4.645, 2.696, 7.83], [-3.07, 5.428, 9.512], [-4.619, 8.037, 9.67], [-1.619, 2.753, 9.656], [1.565, 2.618, 9.71], [4.626, 2.713, 9.76], [0.021, 5.379, 9.656], [-1.551, 8.116, 9.658], [-1.542, 6.307, 10.147], [-0.002, 3.553, 10.249], [-3.11, 8.971, 10.341], [-6.176, 8.871, 10.337], [3.043, 3.646, 10.29], [-3.164, 3.694, 10.183], [-4.627, 6.241, 10.272], [-4.105, 4.86, 11.967], [-5.84, 7.974, 12.331], [2.601, 4.112, 12.325], [0.016, 3.2, 12.312], [-3.312, 8.962, 12.507], [-1.796, 6.202, 12.241], [-1.282, 8.056, 14.02], [0.277, 5.4, 13.605], [-0.122, 0.676, 13.79], [2.188, 2.043, 13.809], [-3.648, 6.669, 14.03], [-2.105, 4.026, 13.611], [-3.851, 4.424, 15.856], [-5.816, 7.798, 15.473], [2.273, 4.538, 15.337], [0.017, 3.066, 15.318], [-3.461, 9.093, 15.42], [-1.5, 5.728, 15.692], [-0.246, 0.803, 16.763], [-1.728, 3.395, 17.397], [-3.716, 6.854, 17.003], [2.116, 2.162, 16.77], [0.604, 4.731, 17.395], [-1.379, 8.195, 17.002], [0.381, 2.382, 18.891], [-1.606, 5.874, 18.622], [-3.531, 9.288, 18.363], [2.688, 3.757, 19.033], [-3.932, 4.529, 18.693], [-5.894, 7.996, 18.482], [0.188, 0.104, 20.595], [-1.798, 3.558, 20.249], [-3.77, 6.999, 19.93], [2.55, 1.454, 20.567], [0.536, 4.901, 20.249], [-1.46, 8.34, 19.93], [0.348, 2.593, 21.714], [-1.615, 5.998, 21.572], [-3.108, 8.512, 22.13], [2.656, 3.98, 21.956], [-3.978, 4.693, 21.562], [-5.466, 7.211, 22.048]]}}, {"contact_face": "(100)", "contact_strains_percent": [0.3, -6.0], "area_angstrom2": 41.8, "formula": "Al45Ir20N45Nb21", "electron_barrier_eV": 0.69, "hole_barrier_eV": 4.92, "interface_energy_J_per_m2": 2.73, "rough_electron_barrier_at_the_opposite_face_eV": 3.29, "k_mesh": [6, 4, 1], "largest_force_eV_per_angstrom": 0.233, "relaxation_settled": true, "thickest_mixed_layer_angstrom": 0.0, "contact_atoms": 41, "contact_atoms_over_3.6_angstrom_from_the_semiconductors": 29, "structure_from_the_learned_potential": {"lattice_angstrom": [[4.659, 2.69, 0.0], [-6.212, 5.38, 0.0], [0.183, 1.017, 38.013]], "species": ["Ir", "Ir", "Ir", "Ir", "Nb", "Nb", "Nb", "Nb", "Ir", "Ir", "Ir", "Ir", "Al", "Al", "Al", "Al", "Al", "N", "N", "N", "N", "N", "Al", "Al", "Al", "Al", "Al", "N", "N", "N", "N", "N", "Al", "Al", "Al", "Al", "Al", "N", "N", "N", "N", "N", "Al", "Al", "Al", "Al", "Al", "N", "N", "N", "N", "N", "Al", "Al", "Al", "Al", "Al", "N", "N", "N", "N", "N", "Al", "Al", "Al", "Al", "Al", "N", "N", "N", "N", "N", "Al", "Al", "Al", "Al", "Al", "N", "N", "N", "N", "N", "Al", "Al", "Al", "Al", "Al", "N", "N", "N", "N", "N", "Al", "Al", "Al", "Al", "Al", "N", "N", "N", "N", "N", "Nb", "Nb", "Nb", "Nb", "Nb", "Ir", "Ir", "Ir", "Ir", "Nb", "Nb", "Nb", "Nb", "Ir", "Ir", "Ir", "Ir", "Nb", "Nb", "Nb", "Nb", "Ir", "Ir", "Ir", "Ir", "Nb", "Nb", "Nb", "Nb"], "cartesian_positions_angstrom": [[-0.844, 4.424, -15.23], [3.42, 2.421, -15.23], [1.087, 1.084, -15.128], [-3.168, 3.077, -15.127], [-0.664, 6.784, -13.707], [-2.977, 5.45, -13.663], [1.269, 3.447, -13.587], [-1.036, 2.06, -13.587], [-0.887, 4.462, -12.375], [3.423, 2.372, -12.374], [1.12, 1.041, -12.257], [-3.192, 3.134, -12.254], [-3.036, 5.42, -10.458], [-1.486, 2.713, -10.298], [1.609, 2.733, -10.301], [4.612, 2.673, -10.171], [-0.039, 5.348, -10.172], [-3.105, 3.609, -9.752], [-4.637, 6.264, -9.75], [3.1, 3.645, -9.613], [0.05, 3.55, -9.616], [-1.566, 6.268, -9.613], [-3.104, 3.592, -7.771], [-4.653, 6.275, -7.771], [-1.564, 6.27, -7.722], [3.098, 3.603, -7.716], [0.011, 3.571, -7.717], [0.01, 5.379, -7.189], [0.005, 0.008, -7.189], [-3.118, 5.372, -7.187], [-1.563, 2.706, -7.168], [1.562, 2.672, -7.168], [-3.111, 5.376, -5.265], [-1.557, 2.696, -5.256], [0.006, 5.381, -5.267], [0.004, 0.003, -5.267], [1.556, 2.682, -5.257], [1.553, 0.893, -4.682], [-3.108, 3.588, -4.682], [-1.555, 6.275, -4.698], [3.107, 3.587, -4.691], [0.002, 3.587, -4.691], [1.553, 0.897, -2.781], [-3.106, 3.586, -2.781], [-1.553, 6.276, -2.781], [3.106, 3.586, -2.781], [0.0, 3.586, -2.781], [-3.106, 5.38, -2.193], [-1.553, 2.69, -2.193], [0.0, 5.38, -2.193], [0.0, 0.0, -2.193], [1.553, 2.69, -2.193], [-3.106, 5.38, -0.294], [-1.553, 2.69, -0.294], [0.0, 5.38, -0.294], [0.0, 0.0, -0.294], [1.553, 2.69, -0.294], [1.553, 0.897, 0.294], [-3.106, 3.586, 0.294], [-1.553, 6.276, 0.294], [3.106, 3.586, 0.294], [0.0, 3.586, 0.294], [1.553, 0.897, 2.193], [-3.106, 3.586, 2.193], [-1.553, 6.276, 2.193], [3.106, 3.586, 2.193], [0.0, 3.586, 2.193], [-3.106, 5.38, 2.781], [-1.553, 2.69, 2.781], [0.0, 5.38, 2.781], [0.0, 0.0, 2.781], [1.553, 2.69, 2.781], [-3.105, 5.38, 4.659], [-1.552, 2.69, 4.658], [0.001, 5.379, 4.661], [0.001, 0.0, 4.659], [1.554, 2.69, 4.661], [1.553, 0.896, 5.292], [-3.104, 3.586, 5.294], [-1.553, 6.276, 5.292], [3.107, 3.587, 5.294], [-0.002, 3.585, 5.294], [-1.552, 6.277, 7.159], [-3.105, 3.588, 7.16], [1.553, 0.898, 7.159], [3.107, 3.588, 7.16], [-0.004, 3.585, 7.162], [0.002, 5.38, 7.797], [1.554, 2.692, 7.797], [-3.106, 5.382, 7.808], [-6.21, 5.379, 7.808], [-1.557, 2.688, 7.822], [0.025, 5.378, 9.646], [1.564, 2.712, 9.647], [-3.112, 5.398, 9.658], [-1.541, 8.056, 9.659], [-1.578, 2.675, 9.677], [0.012, 3.593, 10.326], [-1.529, 6.258, 10.345], [1.55, 0.927, 10.345], [-3.126, 3.602, 10.357], [3.109, 3.562, 10.359], [-1.501, 4.469, 11.925], [0.013, 1.842, 11.925], [-4.611, 4.548, 12.014], [-3.024, 7.179, 12.021], [1.579, 4.497, 12.204], [-0.755, 5.616, 14.037], [-3.024, 4.11, 14.039], [3.594, 3.401, 14.042], [1.372, 1.926, 14.044], [-0.834, 3.112, 15.189], [1.477, 4.448, 15.303], [-5.132, 5.133, 15.514], [-2.783, 6.443, 15.512], [-0.638, 5.408, 16.938], [3.593, 3.473, 16.927], [-2.962, 4.069, 16.929], [1.253, 2.13, 16.938], [-5.123, 5.115, 18.436], [-0.852, 3.099, 18.367], [-2.798, 6.465, 18.428], [1.477, 4.443, 18.401], [-0.649, 5.429, 19.881], [3.596, 3.459, 19.881], [-2.972, 4.08, 19.906], [1.264, 2.117, 19.909], [-5.128, 5.113, 21.343], [-0.857, 3.098, 21.39], [-2.804, 6.46, 21.334], [1.471, 4.445, 21.394]]}, "structure_relaxed_in_r2scan": {"lattice_angstrom": [[4.659, 2.69, 0.0], [-6.212, 5.38, 0.0], [0.225, 1.004, 37.928]], "species": ["Ir", "Ir", "Ir", "Ir", "Nb", "Nb", "Nb", "Nb", "Ir", "Ir", "Ir", "Ir", "Al", "Al", "Al", "Al", "Al", "N", "N", "N", "N", "N", "Al", "Al", "Al", "Al", "Al", "N", "N", "N", "N", "N", "Al", "Al", "Al", "Al", "Al", "N", "N", "N", "N", "N", "Al", "Al", "Al", "Al", "Al", "N", "N", "N", "N", "N", "Al", "Al", "Al", "Al", "Al", "N", "N", "N", "N", "N", "Al", "Al", "Al", "Al", "Al", "N", "N", "N", "N", "N", "Al", "Al", "Al", "Al", "Al", "N", "N", "N", "N", "N", "Al", "Al", "Al", "Al", "Al", "N", "N", "N", "N", "N", "Al", "Al", "Al", "Al", "Al", "N", "N", "N", "N", "N", "Nb", "Nb", "Nb", "Nb", "Nb", "Ir", "Ir", "Ir", "Ir", "Nb", "Nb", "Nb", "Nb", "Ir", "Ir", "Ir", "Ir", "Nb", "Nb", "Nb", "Nb", "Ir", "Ir", "Ir", "Ir", "Nb", "Nb", "Nb", "Nb"], "cartesian_positions_angstrom": [[-0.85, 4.39, -15.3], [3.374, 2.442, -15.3], [1.059, 1.094, -15.162], [-3.172, 3.039, -15.17], [-0.696, 6.781, -13.842], [-2.997, 5.414, -13.729], [1.247, 3.446, -13.594], [-1.042, 2.036, -13.578], [-0.947, 4.48, -12.44], [3.405, 2.309, -12.444], [1.091, 1.021, -12.318], [-3.217, 3.1, -12.324], [-3.021, 5.424, -10.458], [-1.487, 2.73, -10.318], [1.623, 2.729, -10.321], [4.584, 2.663, -10.237], [-0.06, 5.33, -10.235], [-3.12, 3.608, -9.748], [-4.646, 6.254, -9.756], [3.103, 3.658, -9.603], [0.06, 3.548, -9.604], [-1.553, 6.277, -9.594], [-3.112, 3.592, -7.814], [-4.657, 6.269, -7.818], [-1.56, 6.273, -7.74], [3.099, 3.605, -7.742], [0.012, 3.572, -7.742], [0.011, 5.378, -7.165], [0.006, 0.011, -7.166], [-3.122, 5.371, -7.176], [-1.568, 2.71, -7.155], [1.563, 2.666, -7.156], [-3.114, 5.375, -5.283], [-1.561, 2.698, -5.272], [0.005, 5.38, -5.278], [0.004, 0.005, -5.278], [1.556, 2.679, -5.272], [1.553, 0.892, -4.663], [-3.109, 3.589, -4.663], [-1.556, 6.275, -4.678], [3.106, 3.589, -4.672], [0.002, 3.585, -4.671], [1.553, 0.897, -2.781], [-3.106, 3.586, -2.781], [-1.553, 6.276, -2.781], [3.106, 3.586, -2.781], [0.0, 3.586, -2.781], [-3.106, 5.38, -2.193], [-1.553, 2.69, -2.193], [0.0, 5.38, -2.193], [0.0, 0.0, -2.193], [1.553, 2.69, -2.193], [-3.106, 5.38, -0.294], [-1.553, 2.69, -0.294], [0.0, 5.38, -0.294], [0.0, 0.0, -0.294], [1.553, 2.69, -0.294], [1.553, 0.897, 0.294], [-3.106, 3.586, 0.294], [-1.553, 6.276, 0.294], [3.106, 3.586, 0.294], [0.0, 3.586, 0.294], [1.553, 0.897, 2.193], [-3.106, 3.586, 2.193], [-1.553, 6.276, 2.193], [3.106, 3.586, 2.193], [0.0, 3.586, 2.193], [-3.106, 5.38, 2.781], [-1.553, 2.69, 2.781], [0.0, 5.38, 2.781], [0.0, 0.0, 2.781], [1.553, 2.69, 2.781], [-3.104, 5.378, 4.671], [-1.553, 2.688, 4.672], [0.004, 5.377, 4.672], [0.001, 0.0, 4.671], [1.554, 2.692, 4.672], [1.555, 0.898, 5.271], [-3.103, 3.585, 5.282], [-1.549, 6.274, 5.27], [3.108, 3.588, 5.282], [-0.002, 3.583, 5.281], [-1.543, 6.273, 7.153], [-3.101, 3.584, 7.174], [1.558, 0.903, 7.155], [3.108, 3.588, 7.174], [-0.006, 3.58, 7.172], [0.002, 5.373, 7.766], [1.551, 2.692, 7.767], [-3.101, 5.389, 7.753], [-6.199, 5.374, 7.75], [-1.555, 2.687, 7.796], [0.03, 5.369, 9.65], [1.563, 2.719, 9.653], [-3.108, 5.392, 9.627], [-1.536, 8.056, 9.622], [-1.589, 2.668, 9.703], [0.014, 3.594, 10.3], [-1.536, 6.263, 10.27], [1.551, 0.912, 10.262], [-3.13, 3.62, 10.248], [3.134, 3.545, 10.245], [-1.491, 4.527, 11.924], [0.064, 1.82, 11.912], [-4.644, 4.528, 11.954], [-3.06, 7.164, 11.943], [1.527, 4.459, 12.316], [-0.657, 5.523, 14.062], [-3.002, 4.135, 13.986], [3.654, 3.377, 13.979], [1.381, 1.99, 14.044], [-0.828, 3.074, 15.176], [1.492, 4.42, 15.267], [-5.098, 5.113, 15.468], [-2.756, 6.439, 15.457], [-0.639, 5.39, 16.897], [3.608, 3.428, 16.874], [-2.969, 4.064, 16.88], [1.275, 2.082, 16.892], [-5.12, 5.09, 18.382], [-0.846, 3.067, 18.263], [-2.781, 6.424, 18.375], [1.484, 4.412, 18.28], [-0.622, 5.382, 19.779], [3.592, 3.442, 19.777], [-2.952, 4.048, 19.808], [1.27, 2.09, 19.805], [-5.103, 5.088, 21.18], [-0.841, 3.066, 21.278], [-2.777, 6.438, 21.231], [1.478, 4.414, 21.264]]}}], "notes_on_the_results": {"notes": ["the search could add or remove atoms at the chemical potentials given, as if from a reservoir, and the interface energy includes what that gained; had the two crystals been their only source, with pure elements left over, the same cells would give 2.21 J/m², or less if those elements reacted in turn", "in cell 1 the thin contact has sheared, changed its structure or lost its order, as most atoms in its middle have left its crystal's sites, and the interface energy includes what that gained"]}, "run_times": ["structure search with the learned potential PET-MAD, 4 runs (78 to 189 atoms): 395 to 687 s each on 16 vCPUs (Intel Xeon).", "r²SCAN relaxation in our DFT code, 3 runs (78 to 186 atoms): 220 to 701 s each on 16 vCPUs (Intel Xeon).", "r²SCAN single point in our DFT code (78 atoms): 236 s on 16 vCPUs (Intel Xeon).", "r²SCAN single point in our DFT code, 2 runs (131 to 186 atoms): 176 to 1,010 s each on 16 vCPUs (Intel Xeon)."]}